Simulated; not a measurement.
{"formula": "CrFe2Ir3", "space_group": "Cmmm", "property": "Bader charges", "method": {"name": "r²SCAN, with Bader's analysis of the density", "program": "our DFT code", "known_error": "In our tests on over 100 crystals, our DFT code's and VASP's mean charges of an element differed by 0.01 e in the median, and by about 0.3 e at most, in perchlorates, where our DFT code's match a calculation with all the electrons."}, "notes": ["Sites are numbered by element in the order of the structure's list, and are given only where an element's atoms differ by 0.05 e or more.", "A Bader charge is not an oxidation state: in a salt it's usually smaller, and in an alloy it also counts how the atoms share the space.", "Our own script averages the atoms' charges, and gives any maximum of the density on a bond between two like atoms of a non-metal or metalloid to those atoms.", "Electrons between the atoms, as in an electride, count as an atom's unless the density has a maximum there.", "The values leave out spin–orbit coupling.", "The remaining notes are on the crystal's structure and ground state.", "r²SCAN puts the magnetic metals Cr, Fe and Co too low in energy beside many of their compounds, so one that has been made can seem unstable, most of all where that element is among its competing phases.", "r²SCAN can give a metal moments that are too large, or that the real one lacks, and can choose the wrong order."], "structure": {"cell": {"a": 3.873, "b": 11.639, "c": 7.116}, "sites": [["Cr", "4i", 0, 0.3344, 0], ["Fe", "2a", 0, 0, 0], ["Fe", "2d", 0, 0, 0.5], ["Fe", "4j", 0, 0.3334, 0.5], ["Ir", "4l", 0, 0.5, 0.2524], ["Ir", "8n", 0, 0.1665, 0.2557]], "relaxed_in": "r²SCAN", "starting_structure": "a calculated one from the Alexandria database"}, "values": {"mean_charges_e": {"Cr": 1.01, "Fe": 0.72, "Ir": -0.82}, "charges_of_unlike_sites_e": {"Fe1": 0.68, "Fe2": 0.73, "Fe3": 0.74}, "mean_basin_volumes_Å3": {"Cr": 9.4, "Fe": 9.5, "Ir": 17.3}}, "ground_state": {"method": "r²SCAN", "program": "our DFT code", "energy_above_hull_meV_per_atom": 23, "magnetic_order": "antiferromagnetic"}, "run_times": {"this_property": ["Our DFT code, r²SCAN single point with Bader charges (24 atoms, 270 k-points, spin-polarised): 81 s on 16 vCPUs (Intel Xeon)."]}}